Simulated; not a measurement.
{"formula": "Sc5Co2Pd", "space_group": "I4/mcm", "property": "altermagnetism and spin splitting", "method": {"name": "r²SCAN", "program": "dft", "known_error": "Its classing of a given order agreed with a second analysis for all 137 antiferromagnets in our tests, so it is as sure as the calculated order and structure."}, "notes": ["The remaining notes are on the crystal's structure and ground state.", "r²SCAN puts the magnetic metals Cr, Fe and Co too low in energy beside many of their compounds, so one that has been made can seem unstable, most of all where that element is among its competing phases."], "caution": "The crystal's structure or ground state is in some doubt; see the notes after the results.", "structure": {"cell": {"a": 6.694, "c": 13.401}, "sites": [["Sc", "4c", 0, 0, 0], ["Sc", "16l", 0.1754, 0.6754, 0.1403], ["Co", "8h", 0.3836, 0.8836, 0], ["Pd", "4a", 0, 0, 0.25]], "relaxed_in": "r²SCAN", "starting_structure": "a calculated one from the Alexandria database"}, "values": {"is_altermagnet": false, "largest_spin_moment_within_a_sphere_μB": 0.68}, "ground_state": {"method": "r²SCAN", "program": "dft", "energy_above_hull_meV_per_atom": 55, "magnetic_order": "antiferromagnetic", "kind_of_order_is_decided_in_this_method": false}, "notes_on_the_results": {"notes": ["In the calculated order, spins are parallel out to 2.20 Å, and opposed in half of the Co–Co pairs at 3.80 Å and in all at 5.37 Å. The real crystal's pattern can be another.", "It isn't an altermagnet, since a translation takes one spin's atoms to the other's, which makes the two spins' bands the same at every k-point. None of the orders that were searched is one.", "The remaining notes are on the crystal's structure and ground state.", "The magnetic order is undecided, since the lowest states are too close to rank with confidence. DFT often gives a metal weak moments that the real one lacks, so this one's may not be real.", "In its magnetic order, a distortion strains the crystal by up to 0.3%, which is averaged out in the structure that is given."]}}